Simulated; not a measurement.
{"title": "Infrared bands before and after a step. Ligand's removal by a hydrogen atom, on α-cristobalite SiO₂(101) with 4.9 single silanols per nm²: first MoOCl₄ binds at O–H and loses Cl as HCl; and in this step an H atom takes the grafted group's Cl, as HCl", "sort": "ligand's removal by a hydrogen atom", "process": "Steps of this sort occur in a plasma's half-cycle of atomic layer deposition. These molecules and this surface are one of many combinations that were calculated for comparison, and need not be a working process.", "equation": "O–MoOCl₃* + H → O–MoOCl₂* + HCl", "notation": "A star marks what is bound to the surface. The atoms before a grafted atom count the surface's hydrogens that its ligands have taken, and it may be bonded to more.", "surface": "α-cristobalite SiO₂(101) with 4.9 single silanols per nm², carrying the product of O–H* + MoOCl₄ → O–MoOCl₃* + HCl. Its Mo atom is bonded to one O of the face's own", "molecules": ["MoOCl₄, tetrachlorooxomolybdenum", "H, hydrogen atom", "HCl, hydrogen chloride"], "series": [{"series": "on α-cristobalite SiO₂(101) with 4.9 single silanols per nm²: first MOCl₄ binds at O–H and loses Cl as HCl; and in this step an H atom takes the grafted group's Cl, as HCl", "what_changes": "the central atom M", "here": "Mo"}, {"series": "on α-cristobalite SiO₂(101) with 4.9 single silanols per nm²: first a precursor of Mo binds at O–H and loses Cl as HCl; and in this step an H atom takes the grafted group's Cl, as HCl", "what_changes": "the rest of the precursor", "here": "MoOCl₄"}], "method": {"structures": "The slab was cut from the bulk crystal, with two sheets of tetrahedra. Its lowest layers are held at the bulk's places, and their cut bonds are capped with H. Its top was annealed with the learned potential PET-MAD-S 1.6, and r²SCAN+rVV10 then chose among several forms. The cell has r²SCAN+rVV10's own lattice constants. A learned potential (or in a few steps a rule) proposed the step's product, and r²SCAN+rVV10 in our DFT code relaxed it and the surface before the step. Lower forms may exist. The periodic cell is 12.86 by 12.86 Å at 99°, with about 10 Å of vacuum along z. For this record each method relaxed all but the 40 held atoms again, in that same cell, by our quasi-Newton optimiser on VASP's forces, to 0.015 eV/Å unless a doubt says otherwise.", "dft": "Plane-wave PAW DFT in VASP 6.6.1, with a cutoff of 520 eV, the Γ point alone, Gaussian smearing of 0.01 eV, a dipole correction, and no spin unless a note says so. A value is r²SCAN+rVV10's unless it names another method.", "vibrations": "Each method's force constants are from central differences of its forces, at ±0.03 Å, or ±0.015 Å for an H on C, N, O, F or another H. Only the atoms whose positions are listed move: the added and the reacting groups, some other groups whose bond to H the step stretches, shortens or turns, and some of the atoms that hold them. The others are held in place, and atoms that a translation of the slab relates share their constants.", "bands": "A band gathers nearby modes with one assignment, and gives their summed intensity and their mean wavenumber, weighted by the intensities of r²SCAN+rVV10's modes. Another method's modes, and those with every moving H replaced by D, are matched by overlap, and left out where that is poor. Modes under 300 cm⁻¹ aren't given, nor the slab's own, nor most that are dark because like groups move out of phase. A band's coupling is the kinetic energy that the held neighbours would have as free masses, as a share of its own. It's stated from 4%, where the band is less sure, and the band is left out from 8%, or from 30% for a ligand's own motion. Some that are given still lie among the slab's own phonons, and would mix with them.", "assignments": "Our code makes the assignments, by each bond's share of the potential energy and the bends' kinetic energies. Shares are rough for bends, and for bonds in a ring or a bridge, so a name with a share under half is unsure too. “On” lists a group's bonded neighbours, and a dash says nothing of a bond's order. Symmetric and antisymmetric compare a bridge's bonds to like atoms, and otherwise the like bonds of the atom that is named first. A skeletal bend changes the directions of the named atom's bonds to heavy atoms. Its share is scaled down above 1100 cm⁻¹, where such motion is mostly recoil. A group is called hydrogen-bonded if its H points towards a C, N, O or F within 2.2 Å, and weakly so within 2.6 Å. Those limits are 2.3 and 2.9 Å for a heavier chalcogen or halogen, and 1.8 and 2.05 Å for a hydride. A force constant is the Cartesian one between the bond's two atoms, along the bond, and not a valence one.", "intensities": "An intensity is the usual double-harmonic one, per mole of cells, for only the named directions of the field. The normal one is from the slope of the whole cell's dipole, so it includes the slab's screening, and is that for a field in the vacuum. That slope is found from the forces in fields of ±0.1 V/Å in PBEsol, and otherwise from the displacements. The in-plane one sums both directions, from PBEsol's Born charges by perturbation theory, with no dipole correction. These are rough on so few k-points, and what their sum misses zero by is taken off the slab's own heavy atoms. No in-plane one is given for a structure with spin, a gap under 0.5 eV or Born charges that failed our checks, where a band that looks weak may be strong for a field along the surface.", "anharmonicity": "“With anharmonicity” is an estimate for stretches of H, which takes each bond as a Morse oscillator whose exponent is from DFT's forces at ±0.06 Å, with one exponent for all of a carbon's H. It's rough for hydrogen-bonded groups."}, "known_errors": ["Against 27 measured bands of groups on oxides and nitrides, mostly as powders or films, r²SCAN+rVV10's wavenumbers (with anharmonicity for stretches of H, and otherwise harmonic) are a median 1.5% off, or 27 cm⁻¹, with 11 too high. 25 are within 6%, and the worst is 9% off. Of 24 differences of 20 cm⁻¹ or more between like bands, 19 have the right sign, and their median error is 60%. 2 more measured bands couldn't be matched with a calculated one. 1 hadn't finished, and couldn't turn the verdict. That missed our marks, which were a median of 2.5%, nine in ten within 6%, four signs in five, and differences to 50%.", "Intensities weren't checked on surfaces. In 21 measured bands of 8 small gases, r²SCAN+rVV10's are a median 18% off, and lie between 0.7 and 1.6 times the measured ones, which are themselves unsure by 10 to 20%.", "The former's intensities of over 10 km/mol changed by a median of under 1% (at most 87%).", "The former's intensities of over 10 km/mol changed by a median 3% (at most 25%).", "Wavenumbers are unscaled, and are for this one structure at rest, with its periodic images moving in phase. Overtones, Fermi resonances, line widths, temperature, other conformers and sites, and coupling to groups that are held are all left out."], "before_the_step": {"moving_atoms": "MoSi₇H₆O₈Cl₃", "modes_given": "20 of 75", "bands": [{"assignment": "O–H stretch of OH on Si", "at": "O107", "modes": 1, "harmonic_per_cm": {"r²SCAN+rVV10": 3810, "rev-vdW-DF2": 3677, "PBEsol": 3701}, "with_anharmonicity_per_cm": 3624, "harmonic_with_D_per_cm": 2775, "bond_Å": {"r²SCAN+rVV10": 0.962, "rev-vdW-DF2": 0.973, "PBEsol": 0.973}, "force_constant_eV_per_Å2": 49.7}, {"assignment": "O–H stretch of weakly hydrogen-bonded OH on Si", "at": "O98 O99 O105 O108", "modes": 4, "harmonic_per_cm": {"r²SCAN+rVV10": 3757, "rev-vdW-DF2": 3620, "PBEsol": 3584}, "range_per_cm": [3740, 3792], "by_field_per_cm": {"normal": 3783, "in_plane": 3755}, "with_anharmonicity_per_cm": 3564, "harmonic_with_D_per_cm": 2736, "bond_Å": {"r²SCAN+rVV10": 0.964, "rev-vdW-DF2": 0.975, "PBEsol": 0.978}, "force_constant_eV_per_Å2": 48.7, "hydrogen_bond": "2.54 Å from H to Cl or O"}, {"assignment": "O–H stretch of hydrogen-bonded OH on Si", "at": "O100", "modes": 1, "harmonic_per_cm": {"r²SCAN+rVV10": 3671, "rev-vdW-DF2": 3520, "PBEsol": 3430}, "with_anharmonicity_per_cm": 3460, "harmonic_with_D_per_cm": 2674, "bond_Å": {"r²SCAN+rVV10": 0.967, "rev-vdW-DF2": 0.979, "PBEsol": 0.985}, "force_constant_eV_per_Å2": 46.2, "hydrogen_bond": "2.28 Å from H to Cl"}, {"assignment": "Mo–O stretch of O on Mo", "at": "O113", "modes": 1, "harmonic_per_cm": {"r²SCAN+rVV10": 1057, "rev-vdW-DF2": 1019, "PBEsol": 1038}, "harmonic_with_D_per_cm": 1057, "bond_Å": {"r²SCAN+rVV10": 1.652, "rev-vdW-DF2": 1.666, "PBEsol": 1.658}, "force_constant_eV_per_Å2": 55.6}, {"assignment": "bend of OH on Si", "at": "O108", "share_percent": 39, "mixed_with": "Si–O stretch of OH on Si (36%); motion of the slab's own bonds (20%)", "modes": 1, "harmonic_per_cm": {"r²SCAN+rVV10": 982, "rev-vdW-DF2": 965, "PBEsol": 987}}, {"assignment": "Si–O stretch of OH on Si", "share_percent": 52, "mixed_with": "motion of the slab's own bonds (18%); bend of OH on Si (18%)", "modes": 8, "harmonic_per_cm": {"r²SCAN+rVV10": 949, "rev-vdW-DF2": 925, "PBEsol": 938}, "range_per_cm": [891, 988], "by_field_per_cm": {"normal": 971, "in_plane": 928}, "harmonic_with_D_per_cm": 930, "bond_Å": {"r²SCAN+rVV10": 1.624, "rev-vdW-DF2": 1.638, "PBEsol": 1.634}, "force_constant_eV_per_Å2": 27.2}, {"assignment": "Si–O stretch of OH on Si", "at": "O98", "share_percent": 43, "mixed_with": "bend of OH on Si (33%); motion of the slab's own bonds (19%)", "coupling_percent": 4, "modes": 1, "harmonic_per_cm": {"r²SCAN+rVV10": 880, "rev-vdW-DF2": 850, "PBEsol": 843}, "bond_Å": {"r²SCAN+rVV10": 1.633, "rev-vdW-DF2": 1.645, "PBEsol": 1.643}, "force_constant_eV_per_Å2": 25.4}, {"assignment": "bend of OH on Si", "at": "O99 O105 O107", "share_percent": 66, "mixed_with": "Si–O stretch of OH on Si (18%)", "modes": 3, "harmonic_per_cm": {"r²SCAN+rVV10": 880, "rev-vdW-DF2": 862, "PBEsol": 874}, "range_per_cm": [865, 894], "by_field_per_cm": {"normal": 892, "in_plane": 878}}], "strongest_left_out_for_their_coupling": ["torsion of OH on Si", "antisymmetric Mo–Cl stretch of Cl on Mo", "Mo–Cl stretch of Cl on Mo", "Mo–O stretch of O on Mo and Si", "skeletal bend at Mo on three Cl and two O"], "agreement": "rev-vdW-DF2's wavenumbers lie a mean 3.1% below r²SCAN+rVV10's, and it agrees on the order of 12 of 12 pairs of bands 20 to 200 cm⁻¹ apart. PBEsol's wavenumbers lie a mean 2.7% below r²SCAN+rVV10's, and it agrees on the order of 12 of 12 pairs of bands 20 to 200 cm⁻¹ apart."}, "after_the_step": {"moving_atoms": "MoSi₇H₆O₈Cl₂", "modes_given": "20 of 72", "bands": [{"assignment": "O–H stretch of OH on Si", "at": "O105 O107", "modes": 2, "harmonic_per_cm": {"r²SCAN+rVV10": 3780, "rev-vdW-DF2": 3629, "PBEsol": 3607}, "range_per_cm": [3776, 3787], "with_anharmonicity_per_cm": 3593, "harmonic_with_D_per_cm": 2753, "bond_Å": {"r²SCAN+rVV10": 0.964, "rev-vdW-DF2": 0.976, "PBEsol": 0.979}, "force_constant_eV_per_Å2": 49.0}, {"assignment": "O–H stretch of weakly hydrogen-bonded OH on Si", "at": "O99 O108", "modes": 2, "harmonic_per_cm": {"r²SCAN+rVV10": 3754, "rev-vdW-DF2": 3610, "PBEsol": 3574}, "range_per_cm": [3737, 3769], "with_anharmonicity_per_cm": 3563, "harmonic_with_D_per_cm": 2734, "bond_Å": {"r²SCAN+rVV10": 0.965, "rev-vdW-DF2": 0.977, "PBEsol": 0.98}, "force_constant_eV_per_Å2": 48.4, "hydrogen_bond": "2.52 Å from H to O"}, {"assignment": "O–H stretch of weakly hydrogen-bonded OH on Si", "at": "O98", "modes": 1, "harmonic_per_cm": {"r²SCAN+rVV10": 3702, "rev-vdW-DF2": 3515, "PBEsol": 3455}, "with_anharmonicity_per_cm": 3498, "harmonic_with_D_per_cm": 2697, "bond_Å": {"r²SCAN+rVV10": 0.967, "rev-vdW-DF2": 0.98, "PBEsol": 0.984}, "force_constant_eV_per_Å2": 46.9, "hydrogen_bond": "2.40 Å from H to Cl"}, {"assignment": "O–H stretch of weakly hydrogen-bonded OH on Mo and Si", "at": "O100", "modes": 1, "harmonic_per_cm": {"r²SCAN+rVV10": 3593, "rev-vdW-DF2": 3454, "PBEsol": 3432}, "with_anharmonicity_per_cm": 3390, "harmonic_with_D_per_cm": 2618, "normal_intensity_km_per_mol": {"r²SCAN+rVV10": 0.8, "rev-vdW-DF2": 0.6, "PBEsol": 1.8}, "bond_Å": {"r²SCAN+rVV10": 0.975, "rev-vdW-DF2": 0.986, "PBEsol": 0.989}, "force_constant_eV_per_Å2": 44.5, "hydrogen_bond": "2.35 Å from H to O"}, {"assignment": "bend of OH on Mo and Si", "at": "O100", "modes": 1, "harmonic_per_cm": {"r²SCAN+rVV10": 1119, "rev-vdW-DF2": 1082, "PBEsol": 1080}}, {"assignment": "Mo–O stretch of O on Mo", "at": "O113", "share_percent": 55, "mixed_with": "Si–O stretch of O on Mo and Si (25%)", "modes": 1, "harmonic_per_cm": {"r²SCAN+rVV10": 1055, "rev-vdW-DF2": 1019, "PBEsol": 1032}, "harmonic_with_D_per_cm": 1055, "bond_Å": {"r²SCAN+rVV10": 1.658, "rev-vdW-DF2": 1.672, "PBEsol": 1.665}, "force_constant_eV_per_Å2": 53.3}, {"assignment": "Mo–O stretch of O on Mo", "at": "O113", "share_percent": 40, "mixed_with": "Si–O stretch of O on Mo and Si (31%)", "modes": 1, "harmonic_per_cm": {"r²SCAN+rVV10": 1010, "rev-vdW-DF2": 975, "PBEsol": 985}, "harmonic_with_D_per_cm": 1016, "bond_Å": {"r²SCAN+rVV10": 1.658, "rev-vdW-DF2": 1.672, "PBEsol": 1.665}, "force_constant_eV_per_Å2": 53.3}, {"assignment": "Si–O stretch of OH on Si", "at": "O98 O99 O105 O107 O108", "share_percent": 45, "mixed_with": "bend of OH on Si (31%); motion of the slab's own bonds (23%)", "modes": 5, "harmonic_per_cm": {"r²SCAN+rVV10": 966, "rev-vdW-DF2": 945, "PBEsol": 955}, "range_per_cm": [952, 976], "harmonic_with_D_per_cm": 924, "bond_Å": {"r²SCAN+rVV10": 1.627, "rev-vdW-DF2": 1.641, "PBEsol": 1.637}, "force_constant_eV_per_Å2": 26.8}, {"assignment": "bend of OH on Si", "at": "O98 O99 O107", "share_percent": 42, "mixed_with": "Si–O stretch of OH on Si (38%); motion of the slab's own bonds (17%)", "modes": 2, "harmonic_per_cm": {"r²SCAN+rVV10": 915, "rev-vdW-DF2": 893, "PBEsol": 904}, "range_per_cm": [884, 916]}, {"assignment": "Si–O stretch of OH on Si", "at": "O98 O105 O107 O108", "share_percent": 51, "mixed_with": "bend of OH on Si (30%); motion of the slab's own bonds (18%)", "modes": 3, "harmonic_per_cm": {"r²SCAN+rVV10": 897, "rev-vdW-DF2": 873, "PBEsol": 885}, "range_per_cm": [882, 905], "bond_Å": {"r²SCAN+rVV10": 1.628, "rev-vdW-DF2": 1.642, "PBEsol": 1.639}, "force_constant_eV_per_Å2": 26.6}, {"assignment": "Si–O stretch of OH on Mo and Si", "at": "O100", "coupling_percent": 5, "modes": 1, "harmonic_per_cm": {"r²SCAN+rVV10": 830, "rev-vdW-DF2": 807, "PBEsol": 820}, "bond_Å": {"r²SCAN+rVV10": 1.675, "rev-vdW-DF2": 1.684, "PBEsol": 1.678}, "force_constant_eV_per_Å2": 19.0}], "strongest_left_out_for_their_coupling": ["symmetric Mo–Cl stretch of Cl on Mo", "torsion of OH on Si", "skeletal bend at Mo on two Cl and three O"], "agreement": "rev-vdW-DF2's wavenumbers lie a mean 3.4% below r²SCAN+rVV10's, and it agrees on the order of 22 of 22 pairs of bands 20 to 200 cm⁻¹ apart. PBEsol's wavenumbers lie a mean 3.0% below r²SCAN+rVV10's, and it agrees on the order of 22 of 22 pairs of bands 20 to 200 cm⁻¹ apart."}, "difference_spectrum": {"about": "r²SCAN+rVV10's harmonic spectrum of the moving groups alone, after the step less before, for a field along the normal, with Gaussian lines 20 cm⁻¹ wide at half height. These are its largest peaks above 1150 cm⁻¹ that come from the bands given, each as the km/mol of one line of the same height. A band that only shifts makes a loss beside a gain, though one of the two can be too low or too weak to be listed. Gases aren't included. Nor are any groups that were held, whose intensities can change by as much or more, as an adsorbate screens or turns them.", "peaks": [{"per_cm": 3790, "mostly": "O–H stretch of weakly hydrogen-bonded OH on Si"}, {"per_cm": 3768, "mostly": "O–H stretch of weakly hydrogen-bonded OH on Si"}, {"per_cm": 3751, "mostly": "O–H stretch of weakly hydrogen-bonded OH on Si"}, {"per_cm": 3734, "mostly": "O–H stretch of weakly hydrogen-bonded OH on Si"}, {"per_cm": 3702, "mostly": "O–H stretch of weakly hydrogen-bonded OH on Si"}, {"per_cm": 3671, "mostly": "O–H stretch of hydrogen-bonded OH on Si"}], "held_groups": "By PBEsol's forces in fields of ±0.1 V/Å, and with each bond as a local mode, the held bonds' stretches' summed normal intensity goes from 8 to 6 km/mol for 1 O–H."}, "notes": ["The runs after the step had spin. They started from the moments of our DFT code's search for the lowest electronic state, and r²SCAN+rVV10's held the total moment at 1 μB. No other state was tried in VASP.", "Each run's warm-up is at the atoms' fixed density, where VASP warns that the stress and forces aren't correct. Those forces aren't used."], "run_times": ["r²SCAN+rVV10 relaxation in VASP, after a rough warm-up in PBEsol, 2 runs (115 to 116 atoms): 1,154 to 1,681 s each on 32 vCPUs (AMD EPYC).", "r²SCAN+rVV10 force constants and dipole derivatives by finite differences in VASP, after a rough warm-up in PBEsol, 27 runs (115 to 116 atoms): 1,227 to 14,137 s each on 32 vCPUs (AMD EPYC, Intel Xeon).", "rev-vdW-DF2 relaxation in VASP, after a rough warm-up in PBEsol, 2 runs (115 to 116 atoms): 2,046 to 3,854 s each on 16 vCPUs (AMD EPYC).", "rev-vdW-DF2 force constants and dipole derivatives by finite differences in VASP, after a rough warm-up in PBEsol, 25 runs (115 to 116 atoms): 1,190 to 14,989 s each on 16 vCPUs (AMD EPYC, Intel Xeon).", "PBEsol relaxation in VASP, after a rough warm-up in PBEsol, 2 runs (115 to 116 atoms): 2,372 to 2,664 s each on 16 vCPUs (AMD EPYC).", "PBEsol force constants and dipole derivatives by finite differences in VASP, after a rough warm-up in PBEsol, 25 runs (115 to 116 atoms): 565 to 8,011 s each on 16 vCPUs (AMD EPYC, Intel Xeon).", "PBEsol Born charges by perturbation theory in VASP, after a rough warm-up in PBEsol (116 atoms): 3,763 s on 16 vCPUs (AMD EPYC).", "PBEsol forces in two fields along the normal in VASP, after a rough warm-up in PBEsol, 2 runs (115 to 116 atoms): 414 to 1,244 s each on 16 vCPUs (AMD EPYC)."]}